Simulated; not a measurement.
{"formula": "BiB4O6(OH)3", "space_group": "P-1", "property": "spin–orbit splittings at the band edges", "method": {"name": "r²SCAN with spin–orbit coupling", "program": "dft", "known_error": "In our tests on 11 semiconductors with no atom heavier than tellurium, r²SCAN's split-off energies were typically 5% under the measured ones (in Carrier and Wei, arXiv:cond-mat/0403409), while its gaps are usually too narrow, and its spin splittings have had only one test against measurement (Sakano et al., arXiv:1205.3005)."}, "notes": ["The bands, and so the gap, were made self-consistent with spin–orbit coupling, with no atom moved.", "The crystal has an inversion, which with time reversal keeps every level twofold, so no band's spins are split.", "The ground state's gap with the coupling is from another run, whose band edges were sought in another way.", "Coordinates of k are in the reciprocal axes of the conventional cell.", "The remaining notes are on the crystal's structure and ground state.", "Without spin–orbit coupling, a wide gap in r²SCAN+rVV10 of an oxide of Bi is typically within about 10% of the measured edge of absorption.", "With spin–orbit coupling a gap in r²SCAN+rVV10 is usually too narrow, so it needn't be nearer the real one than the gap without."], "values": {"r²SCAN_gap_without_the_coupling_eV": 4.96, "r²SCAN_gap_with_the_coupling_eV": 4.27, "valence_top_at": "near k = (0.44, 0.42, −0.29)", "conduction_bottom_at": "zone-boundary point k = (0, 0, 0.5)", "valence_spin_splitting_meV": 0, "valence_spin_splitting_coefficient_α_eV_Å": 0, "conduction_spin_splitting_meV": 0, "conduction_spin_splitting_coefficient_α_eV_Å": 0}, "structure": {"cell": {"a": 4.272, "b": 8.506, "c": 10.426, "alpha": 113.29, "beta": 101.49, "gamma": 90.74}, "sites": [["Bi", "2i", 0.1663, 0.3275, 0.0448], ["H", "2i", 0.0519, 0.3569, 0.785], ["H", "2i", 0.0864, 0.9168, 0.3893], ["H", "2i", 0.4646, 0.5587, 0.3979], ["B", "2i", 0.0093, 0.1108, 0.2441], ["B", "2i", 0.114, 0.7862, 0.5122], ["B", "2i", 0.2508, 0.6231, 0.6543], ["B", "2i", 0.4546, 0.95, 0.1356], ["O", "2i", 0.0219, 0.103, 0.3848], ["O", "2i", 0.0854, 0.721, 0.751], ["O", "2i", 0.1199, 0.4395, 0.8852], ["O", "2i", 0.1365, 0.8039, 0.3905], ["O", "2i", 0.2223, 0.031, 0.8656], ["O", "2i", 0.2448, 0.6447, 0.5284], ["O", "2i", 0.3163, 0.7866, 0.0603], ["O", "2i", 0.3196, 0.093, 0.2086], ["O", "2i", 0.4192, 0.4985, 0.6776]], "relaxed_in": "r²SCAN+rVV10", "starting_structure": "a calculated one from the Open Quantum Materials Database"}, "ground_state": {"method": "r²SCAN+rVV10", "program": "dft", "energy_above_hull_meV_per_atom": 15, "magnetic_order": "none"}, "notes_on_the_results": {"notes": ["Without the coupling, neither edge is a threefold level that lies clear of the other bands, so no split-off energy is given."]}, "run_times": {"this_property": ["r²SCAN single point, 2 runs (34 atoms): 8 s (36 k-points) and 18 s (128 k-points) on 16 vCPUs (AMD EPYC).", "r²SCAN single point with band energies, 3 runs (34 atoms, 36 k-points): from 10 s (bands at 22 k-points) to 25 s (bands at 15 k-points) on 16 vCPUs, summing to 55 s.", "r²SCAN+SOC single point with band energies (34 atoms, 36 k-points, with a search for the band edges over many further k-points): 28 s on 16 vCPUs (AMD EPYC).", "Together these used 29 vCPU-minutes."]}}